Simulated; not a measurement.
{"formula": "HfMo3Mn8", "space_group": "P3m1", "property": "magnetic moments under pressure", "method": {"name": "r²SCAN, from cells of slightly less and more volume with the shape and atoms relaxed, at 0 K", "program": "dft", "known_error": "In our tests of r²SCAN on three strongly magnetic metals, the net moment's fall with pressure was within 12% of the measured one in two of them, but three times too small in YFe₂, and in 29 crystals whose d ln m/d ln V was 1 or more, another meta-GGA found no magnetic order in half, and typically differed by a factor of two in the rest."}, "notes": ["r²SCAN can give V, Cr or Mn moments that are too large, or that the real metal lacks, and may then make it far too soft. In one test, on ten metals in which a third or more of the atoms were of those elements and had at least 1 μB, three bulk moduli were 24 to 43% below the measured ones, and the rest within 18%.", "The values leave out spin–orbit coupling.", "The remaining notes are on the crystal's structure and ground state.", "r²SCAN can give a metal moments that are too large, or that the real one lacks, and can choose the wrong order.", "r²SCAN's large moments on Mn made several metals' volumes over 5% too large in our tests."], "caution": "The crystal's structure or ground state is in some doubt; see the notes after the results.", "values": {"log_moment_slope_with_log_volume": 1.57, "hydrostatic_bulk_modulus_GPa": 119}, "structure": {"cell": {"a": 4.981, "c": 7.929}, "sites": [["Hf", "1a", 0, 0, 0], ["Mo", "1a", 0, 0, 0.3686], ["Mo", "1b", "1/3", "2/3", 0.5018], ["Mo", "1b", "1/3", "2/3", 0.8476], ["Mn", "1c", "2/3", "1/3", 0.4313], ["Mn", "1c", "2/3", "1/3", 0.9306], ["Mn", "3d", 0.4936, 0.5064, 0.1857], ["Mn", "3d", 0.839, 0.161, 0.6774]], "relaxed_in": "r²SCAN", "starting_structure": "a calculated one from the Alexandria database"}, "ground_state": {"method": "r²SCAN", "program": "dft", "energy_above_hull_meV_per_atom": 73, "magnetic_order": "antiferromagnetic"}, "notes_on_the_results": {"notes": ["With 2% less and more volume (steps of 0.02 in ln V), and the shape and atoms relaxed, in the same magnetic order, the pressure changes by +2.44 and −2.30 GPa, which is a bulk modulus of 119 GPa. Each 1% of volume changes a by 0.36% and c by 0.29%.", "The integral of the spin density's size, which is 2.21 μB per atom, changes by −3.29% when squeezed and by +3.00% when stretched, so d ln m/d ln V is 1.57.", "The remaining notes are on the crystal's structure and ground state.", "A non-collinear magnetic order, of which none was calculated, is likely to be lower.", "In its magnetic order, a distortion strains the crystal by up to 0.9% and shifts atoms by up to 0.06 Å, which is averaged out in the structure that is given."]}, "run_times": {"this_property": ["r²SCAN relaxation in a fixed cell, 7 runs (24 atoms, 280 k-points, spin-polarised): from 2.1 min (4 steps) to 9.8 min (5 steps) on 16 vCPUs, summing to 44 min."]}}